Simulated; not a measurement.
{"material": "amorphous Zr₆₅Co₃₅", "nominal_atomic_percent": {"Co": 35.0, "Zr": 65.0}, "how_its_cells_were_made": "The learned potential PET-OMat-S 1.0 cooled 6 melts of about 99 atoms (starting temperature 1800 to 2100 K) at 14 to 16 K/ps, with its pressure corrected to DFT's, to 45% of their starting temperature, and then to 300 K in a few ps. VASP, in r²SCAN at one k-point, with collinear spin from a ferromagnetic start, then relaxed each glass's atoms and volume at 0 K. So fast a quench leaves more disorder than a real glass has, and the composition may really crystallise or unmix.", "cell": "Number 4 of 6. One cell's values scatter about the glass's.", "atoms_in_the_cell": {"Co": 34, "Zr": 64}, "structure": {"method": "A learned potential's quench, relaxed in r²SCAN by VASP.", "cubic_cell_side_angstrom": 12.185, "positions_angstrom": {"Co": [[8.21, 4.36, 6.91], [9.63, 10.91, 5.48], [8.62, 7.47, 2.72], [3.44, 6.54, 2.59], [10.94, 10.6, 10.46], [6.31, 11.12, 2.72], [3.88, 2.91, 0.41], [5.67, 11.35, 10.75], [5.29, 4.4, 3.91], [1.78, 2.73, 8.88], [1.39, 6.05, 10.74], [2.1, 8.12, 6.75], [6.38, 10.04, 8.4], [3.2, 10.0, 10.83], [8.89, 4.99, 9.6], [10.78, 3.27, 10.85], [1.31, 5.41, 3.97], [9.98, 2.59, 3.45], [8.7, 10.19, 1.71], [11.5, 1.97, 7.42], [10.11, 8.02, 5.34], [6.36, 7.99, 5.59], [5.33, 6.97, 0.8], [6.64, 2.44, 7.26], [3.84, 3.55, 10.18], [12.01, 0.49, 2.51], [0.22, 8.67, 1.63], [0.34, 7.2, 8.69], [7.92, 2.32, 1.67], [11.25, 4.42, 1.01], [9.51, 0.62, 10.69], [4.06, 11.82, 3.76], [5.02, 6.34, 9.18], [3.73, 0.47, 6.29]], "Zr": [[1.49, 8.05, 3.85], [5.98, 4.27, 1.24], [6.64, 9.05, 1.09], [7.27, 7.09, 8.49], [5.55, 1.43, 2.4], [1.59, 10.8, 2.82], [6.38, 4.18, 9.41], [12.09, 4.3, 8.67], [7.2, 0.3, 8.96], [4.32, 11.36, 0.83], [5.36, 8.68, 10.5], [0.4, 8.41, 11.35], [10.62, 1.93, 0.94], [1.39, 11.08, 12.01], [5.01, 2.31, 5.22], [0.5, 6.32, 6.31], [5.82, 5.06, 6.5], [0.19, 3.34, 3.06], [1.24, 3.67, 11.45], [7.63, 12.14, 0.32], [0.98, 10.4, 9.01], [11.42, 0.53, 5.0], [10.74, 11.08, 0.63], [1.01, 6.12, 1.27], [2.93, 5.19, 8.29], [7.63, 3.37, 4.2], [8.38, 3.24, 11.55], [9.94, 6.15, 7.55], [4.26, 2.17, 8.14], [8.3, 6.38, 5.15], [3.19, 3.93, 2.64], [7.47, 6.45, 11.48], [11.99, 1.18, 10.16], [2.51, 10.46, 5.85], [8.73, 0.23, 3.17], [5.63, 1.83, 11.29], [4.45, 9.32, 3.68], [10.58, 3.69, 5.73], [4.14, 11.05, 8.58], [8.25, 9.83, 10.48], [11.77, 9.45, 6.38], [11.03, 6.43, 3.47], [2.26, 1.18, 4.27], [7.76, 9.47, 4.04], [3.85, 5.66, 11.59], [8.38, 9.44, 7.06], [2.9, 0.9, 10.55], [2.67, 7.92, 9.4], [1.46, 0.68, 7.44], [10.82, 9.77, 3.4], [9.92, 8.13, 0.71], [10.78, 5.78, 11.1], [10.28, 11.74, 8.17], [4.66, 8.23, 7.1], [6.02, 6.67, 3.26], [8.46, 1.02, 6.11], [1.79, 3.41, 6.02], [3.45, 6.07, 5.11], [1.96, 1.38, 1.28], [3.13, 8.42, 0.87], [10.45, 8.4, 9.25], [8.97, 4.97, 1.87], [5.8, 11.21, 5.8], [9.31, 2.61, 8.61]]}}, "density": {"method": "The volume that VASP's r²SCAN gave after the learned potential's quench.", "known_error": "Against 31 measured amorphous metals it was 3% high on average, and its root-mean-square error in a change was 9%.", "g_per_cm3": 7.2}}